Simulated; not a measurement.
{"formula": "PbCuO2Cl", "space_group": "Cmcm", "property": "refractive index and optical absorption", "method": {"name": "r²SCAN by independent particles, moved to HSE06's gap, without excitons, local fields, phonons or spin–orbit coupling", "program": "dft", "known_error": "In our tests on 54 crystals with direct gaps over 1.2 eV, it missed the refractive index measured below the gap by 3% on average, while Abbe numbers were about a quarter too high, and absorption near the edge was often only half the measured."}, "notes": ["The onsets share the error of HSE06's gap. In our tests on 80 compounds of Cu or Ag, HSE06 missed the measured gap by 0.35 eV on average, and was usually too narrow.", "In our tests on five halides of Tl or Pb, HSE06's gap with the coupling was 0.4 to 1.0 eV narrower than the measured one.", "Coordinates of k are in the reciprocal axes of the conventional cell.", "The remaining notes are on the crystal's structure and ground state.", "r²SCAN binds monovalent Cu in oxides too weakly against divalent Cu and the metal, by about 0.1 eV for each Cu atom in our test against measurement. So it makes Cu₂O unstable against CuO and Cu, though the real one is stable.", "r²SCAN puts Cu's and Ag's filled d levels too high, so such a compound's gap is typically 0.8 to 1.5 eV too narrow, and can close."], "caution": "Some of these results are doubtful; see the notes after them.", "structure": {"cell": {"a": 5.479, "b": 12.287, "c": 5.309}, "sites": [["Pb", "4c", 0, 0.1283, 0.25], ["Cu", "4c", 0, 0.4909, 0.25], ["O", "8e", 0.2729, 0, 0], ["Cl", "4c", 0, 0.7497, 0.25]], "relaxed_in": "r²SCAN", "starting_structure": "a calculated one from the Alexandria database"}, "values": {"refractive_index_at_long_wavelengths": 2.45, "electronic_permittivity": 6.01, "refractive_index_at_589_nm": 3.02, "refractive_index_at_589_nm_by_polarisation": {"along a": 3.59, "along b": 2.29, "along c": 3.14}, "birefringence_at_long_wavelengths": 0.619, "birefringence_at_589_nm": 1.301, "abbe_number": null, "onset_of_direct_absorption_at_1_per_μm_eV": 2.03, "onset_above_band_gap_eV": 0.2, "onset_of_direct_absorption_at_10_per_μm_eV": 2.04, "direct_absorption_at_589_nm_per_μm": 11, "efficiency_of_an_ideal_solar_cell_0.5_μm_thick_by_direct_absorption_percent": 19.6}, "ground_state": {"method": "r²SCAN", "program": "dft", "energy_above_hull_meV_per_atom": 23, "magnetic_order": "none"}, "notes_on_the_results": {"notes": ["Every transition is moved up by 1.16 eV, which makes the least direct gap 2.03 eV, as in HSE06. The band gap in HSE06 is 1.83 eV, and without phonons nothing is absorbed between the two.", "The transition across r²SCAN's least direct gap, at a point near k = (0.53, 0.03, 0.11), is weak: its Kane energy 2|p|²/m is 0.13 eV, as a mean over polarisations (0.00 along a, 0.00 along b and 0.38 along c). The first transition at that point whose mean Kane energy is 1 eV or more lies 2.49 eV higher. But absorption is strong just above that gap, so the transition across the least direct gap doesn't describe the edge.", "Some polarisation reaches 1 per μm at 2.03 eV, and at 2.43 eV all of them do, a spread of 0.40 eV. By axis, it is first reached at 2.03 eV along a, 2.43 eV along b and 2.03 eV along c.", "Up to 9 eV, the mean ε₂, smoothed by 0.1 eV, has 5 peaks, of which the lowest in energy and the most prominent are 6.3 at 2.6 eV, 6.4 at 4.0 eV, 5.4 at 6.5 eV and 8.4 at 7.3 eV.", "Light of 589 nm lies above the direct gap, so the index there is the real part of a complex one, which we haven't tested and which can change fast with the wavelength. The mean index doesn't rise from 656 nm to 486, where it is 2.91 and 2.90, so it has no Abbe number.", "Sunlight (AM1.5G) offers 18.8 mA/cm² above the band gap of 1.83 eV, of which a film 500 nm thick on a mirror, with no reflection at its front, absorbs 14.0 by direct transitions. With only the radiative loss of a perfect absorber with that gap, a film's efficiency would be 19.6%. That is as uncertain as the absorption near the edge.", "The shift exceeds the gap that it corrects, so the strength of the absorption near the edge is uncertain. If p, d or f levels of Pb form a band edge, spin–orbit coupling mixes them, which can brighten a weak or forbidden transition, though not one that parity forbids, and can shrink the spread between polarisations.", "Spin–orbit coupling, which is left out, narrows the least direct gap by 0.06 eV, and may move the onsets by as much."]}, "run_times": {"this_property": ["HSE06 single point with band energies (10 atoms, 90 k-points, bands at 7 k-points): 13 s on 16 vCPUs (AMD EPYC).", "r²SCAN single point with independent-particle optics (10 atoms, 200 k-points, 100-point k-mesh for the optics, 88 bands, k·p interpolation between the k-points): 35 s on 4 vCPUs (AMD EPYC).", "r²SCAN single point with independent-particle optics (10 atoms, 200 k-points, 1 k-point for the optics, 15 empty bands): 11 s on 4 vCPUs (AMD EPYC).", "Together these used 6.5 vCPU-minutes."]}}